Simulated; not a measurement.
{"formula": "CaYCuSeS2", "space_group": "Cmcm", "property": "lattice thermal conductivity", "of": {"temperature_K": 300}, "method": {"name": "harmonic phonons by finite displacements in r²SCAN", "program": "Our DFT code for the forces and phonopy 4.13 for the interpolation, with our own scripts for the force constants and sums", "known_error": "In our tests of r²SCAN, 11 of 136 crystals with a measured structure had an imaginary mode, and in 7 crystals whose lowest mode was at 20i to 73i cm⁻¹, VASP's lay within 9 cm⁻¹ of it."}, "notes": ["Wavevectors q are in the reciprocal axes of the conventional cell. After ≡ comes the shortest equivalent one.", "The remaining notes are on the crystal's structure and ground state.", "r²SCAN puts Cu's and Ag's filled d levels too high, so such a compound's gap is typically 0.6 to 1.1 eV too narrow, and can close."], "values": {"conductivity_W_per_m_K": null}, "structure": {"cell": {"a": 3.881, "b": 12.866, "c": 10.539}, "sites": [["Ca", "4c", 0, 0.2316, 0.25], ["Y", "4a", 0, 0, 0], ["Cu", "4c", 0, 0.5242, 0.25], ["Se", "4c", 0, 0.9058, 0.25], ["S", "8f", 0, 0.3651, 0.5788]], "relaxed_in": "r²SCAN", "starting_structure": "a calculated one from the Open Quantum Materials Database"}, "ground_state": {"method": "r²SCAN", "program": "our DFT code", "energy_above_hull_meV_per_atom": 11, "magnetic_order": "none"}, "notes_on_the_results": {"notes": ["No conductivity was calculated, since the Boltzmann equation needs every phonon to be real.", "There are imaginary modes at 1 of the 6 wavevectors that were calculated. The lowest calculated mode is 21i cm⁻¹ at the zone-boundary point q = (1, 0, 0) ≡ (0, 1, 0). It has 27% of its kinetic energy on Y, 24% on Ca, 23% on S, 14% on Cu and 12% on Se, and moves the atoms mostly along c. Ca moves furthest. So the crystal would probably distort at 0 K, unless zero-point motion prevents it. Heat can make such a structure stable, which harmonic phonons can't show."]}, "run_times": {"this_property": ["Our DFT code, r²SCAN single point, 15 runs (12 atoms, 96 k-points): 19 to 36 s each on 4 vCPUs (AMD EPYC), summing to 8.1 min.", "Our DFT code, r²SCAN single point, 41 runs (24 atoms, 48 k-points): 19 to 32 s each on 16 vCPUs (AMD EPYC), summing to 17 min.", "Our DFT code, r²SCAN DFPT permittivity and Born charges with their ground state (12 atoms, 81 k-points, further k-points of its own for the field's response): 36 s on 16 vCPUs (AMD EPYC).", "phonopy, phonon spectrum and thermal properties from given force constants (12 atoms): 3 s on 4 vCPUs (AMD EPYC).", "phonopy, phonon density of states from given force constants (12 atoms): 3 s on 4 vCPUs (AMD EPYC).", "Together these used 5.2 vCPU-hours."]}}